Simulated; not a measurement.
{"formula": "Sr2ZnHfS5", "space_group": "Cmc2_1", "property": "surface energy and band edges", "of": {"face": "(0 1 0)", "termination": "half a plane of S, with Zn at 0.95 Å, S at 1.05 Å, Sr at 1.86 Å, Sr at 2.16 Å, S at 2.52 Å, S at 3.38 Å and Hf at 3.63 Å beneath it as cut"}, "method": {"name": "r²SCAN on a slab, with HSE06 for the band edges that are marked so", "program": "dft", "known_error": "In our tests on ten faces, ionisation energies were on average 0.4 eV off in HSE06 and 0.8 in r²SCAN, and up to 1.1 and 1.7 too low (MgO), and seven faces' affinities 0.3 and 0.4 eV off on average, and up to 0.9 and 1.2; the surface energy is untested."}, "notes": ["The band edges are the crystal's own, and leave out the face's states in the gap.", "The cut leaves half of one plane on each side, and a face that ends in a whole plane can have very different values.", "The cut breaks 12.6 Sr–S (2.93 to 3.35 Å) bonds per nm², for the two new faces together.", "The slab is bare and stoichiometric. A learned potential (PET-OMat) chose its cut and starting positions, from which r²SCAN relaxed it, with its middle held. A reconstruction may have been missed.", "The values leave out spin–orbit coupling.", "The remaining notes are on the crystal's structure and ground state.", "The gap in r²SCAN is typically 20 to 30% too narrow, by our tests."], "values": {"surface_energy_J_per_m2": 0.64, "ionisation_energy_eV": 6.48, "electron_affinity_eV": 5.11, "ionisation_energy_hse06_eV": 6.86, "electron_affinity_hse06_eV": 4.94, "gap_at_face_eV": 0.2, "filled_surface_states_above_valence_top_eV": 1.18, "tensile_surface_stress_averaged_over_directions_N_per_m": 0.6, "outer_atoms_move_out_from_slab_middle_A": {"S": 0.01}}, "structure": {"cell": {"a": 3.875, "b": 17.241, "c": 12.283}, "sites": [["Sr", "4a", 0, 0.1078, 0], ["Sr", "4a", 0, 0.1255, 0.3705], ["Zn", "4a", 0, 0.4447, 0.237], ["Hf", "4a", 0, 0.2109, 0.6643], ["S", "4a", 0, 0.0612, 0.6338], ["S", "4a", 0, 0.2845, 0.0247], ["S", "4a", 0, 0.3037, 0.3048], ["S", "4a", 0, 0.3539, 0.6794], ["S", "4a", 0, 0.4999, 0.4023]], "relaxed_in": "r²SCAN", "starting_structure": "a calculated one from the Alexandria database", "slab": {"atoms": 54, "thickness_A": 25.9, "surface_cell": {"a": 3.88, "b": 12.28, "gamma": 90.0}}}, "ground_state": {"method": "r²SCAN", "program": "dft", "energy_above_hull_meV_per_atom": 24, "magnetic_order": "none"}, "run_times": {"this_property": ["The learned potential PET-OMat, first guess at the structure, which DFT may not use (18 atoms): 10 s on 4 vCPUs (AMD EPYC).", "The learned potential PET-OMat, screening and relaxations of candidate slabs, 4 runs (at most 128 atoms): from 66 s (1 face) to 6.3 min (14 faces) on 16 vCPUs, summing to 9.7 min.", "r²SCAN relaxation in a fixed cell, 11 runs (cell with vacuum): from 37 s (36 atoms, 10 k-points, 6 steps) to 2.7 min (162 atoms, 2 k-points, 7 steps) on 16 vCPUs, summing to 16 min.", "r²SCAN single point, 14 runs: from 11 s (18 atoms, 52 k-points) to 2.2 min (108 atoms, 4 k-points, cell with vacuum) on 16 vCPUs, summing to 15 min.", "r²SCAN single point, 5 runs: from 25 s (18 atoms, 32 k-points) to 76 s (36 atoms, 12 k-points, cell with vacuum) on 4 vCPUs (AMD EPYC), summing to 4.1 min.", "r²SCAN single point with band energies, 5 runs (cell with vacuum): from 61 s (54 atoms, 12 k-points, bands at 21 k-points) to 11 min (162 atoms, 4 k-points, bands at 12 k-points) on 16 vCPUs, summing to 28 min.", "r²SCAN single point with band energies, 2 runs (18 atoms, bands at 1 k-point): 18 s (20 k-points) and 32 s (81 k-points) on 4 vCPUs (AMD EPYC).", "HSE06 single point with band energies (18 atoms, 81 k-points, bands at 1 k-point): 38 s on 32 vCPUs (AMD EPYC).", "HSE06 single point, 4 runs (cell with vacuum): from 2.2 min (36 atoms, 10 k-points) to 2.4 min (108 atoms, 1 k-point) on 16 vCPUs (AMD EPYC), summing to 9.4 min.", "Together these used 22 vCPU-hours.", "These runs were for 6 cuts of its faces together."]}}